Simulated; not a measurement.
{"formula": "SrAgSb", "space_group": "P2_1/m", "property": "Mössbauer parameters", "of": {"nucleus": "121Sb"}, "method": {"name": "r²SCAN+rVV10", "program": "dft", "known_error": "In our tests its isomer shifts missed 16 measured ones by 0.5 mm/s on average, and its quadrupole couplings missed 83 measured ones of various elements, three of them Sb's, by 10% in the median."}, "notes": ["The parameters are for atoms at rest. Velocities are for the γ ray of 37.13 keV. The coupling is eQVzz, for the ground level's tabulated quadrupole moment Q of −543 mb (Stone, IAEA, INDC(NDS)-0833, 2021). A site's number counts its element's sites in the structure's order.", "The isomer shift is against InSb, from the density at the nucleus by a straight line that is fitted to the measured shifts of 16 sites. In our tests that line put InSb itself at +0.47 mm/s, and not at zero. How well it ranks similar crystals hasn't been tested.", "Spin–orbit coupling is left out, which can move the gradients at and beside Sb. In our tests it moved some heavy elements' by next to nothing, and Bi's in Bi₂Se₃ by over half.", "Where the asymmetry is near 1, the signs and Vzz's axis say little.", "The remaining notes are on the crystal's structure and ground state.", "The ground state's band edges weren't searched for again with spin–orbit coupling, so its gap with that may be too wide. The ground state's two gaps alone don't show whether spin–orbit coupling has inverted the bands.", "With spin–orbit coupling a gap in r²SCAN+rVV10 is usually too narrow, unless the bands are inverted, so it needn't be nearer the real one than the gap without."], "caution": "Some of these results are doubtful; see the notes after them.", "values": {"sites": {"Sb1": {"isomer_shift_mm_per_s": 1.14, "quadrupole_coupling_mm_per_s": 8.16, "Vzz_1e21_V_per_m2": -18.6, "asymmetry": 0.06, "Vzz_axis": "at 76° to its shortest bond (to Ag)"}, "Sb2": {"isomer_shift_mm_per_s": 1.3, "quadrupole_coupling_mm_per_s": 8.7, "Vzz_1e21_V_per_m2": -19.8, "asymmetry": 0.2, "Vzz_axis": "along b"}, "Sb3": {"isomer_shift_mm_per_s": 1.39, "quadrupole_coupling_mm_per_s": 5.68, "Vzz_1e21_V_per_m2": 13.0, "asymmetry": 0.98}}, "mean_isomer_shift_mm_per_s": 1.28}, "structure": {"cell": {"a": 7.74, "b": 4.768, "c": 13.106, "beta": 89.83}, "sites": [["Sr", "2e", 0.003, 0.25, 0.1915], ["Sr", "2e", 0.5049, 0.25, 0.1305], ["Sr", "2e", 0.6706, 0.25, 0.4275], ["Ag", "2e", 0.0071, 0.25, 0.5959], ["Ag", "2e", 0.1706, 0.25, 0.9527], ["Ag", "2e", 0.6673, 0.25, 0.7111], ["Sb", "2e", 0.2297, 0.25, 0.4033], ["Sb", "2e", 0.2827, 0.25, 0.7448], ["Sb", "2e", 0.7762, 0.25, 0.9305]], "relaxed_in": "r²SCAN+rVV10", "starting_structure": "a calculated one from the Alexandria database"}, "ground_state": {"method": "r²SCAN+rVV10", "program": "dft", "energy_above_hull_meV_per_atom": 44, "magnetic_order": "none"}, "notes_on_the_results": {"notes": ["At Sb3 the asymmetry is so near 1 that the quadrupole coupling and Vzz have no sign.", "By Löwdin's projections, Sb1's valence shell holds 1.55 s and 4.07 p electrons, of which the p orbital along the axis of Vzz holds 1.42 electrons, and the two across it 1.32 each on average; Sb2's valence shell holds 1.48 s and 3.99 p electrons, of which the p orbital along the axis of Vzz holds 1.41 electrons, and the two across it 1.29 each on average; Sb3's valence shell holds 1.50 s and 4.05 p electrons, of which the p orbital along the axis of Vzz holds 1.41 electrons, and the two across it 1.32 each on average. These counts move charge from anions to cations, so they compare only between sites with like neighbours, and to about 0.03 electron. In our tests an imbalance of under 0.2 electron followed the gradient poorly. In a few test crystals an s electron was worth about −19 mm/s of shift, and a p electron +1.", "The remaining notes are on the crystal's structure and ground state.", "The crystal lies 44 meV per atom above another structure of this formula, one built by analogy with a form of CaAgSb, in space group P6_3/mmc.", "In r²SCAN+rVV10, a gap as narrow as this crystal's is often half the real one, or less."]}, "run_times": {"this_property": ["r²SCAN+rVV10 single point with electric field gradients (18 atoms, 96 k-points): 28 s on 16 vCPUs (Intel Xeon).", "r²SCAN+rVV10 single point (18 atoms, 96 k-points): 33 s on 16 vCPUs (Intel Xeon).", "Together these used 16 vCPU-minutes."]}}